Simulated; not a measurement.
{"formula": "CaZr2F10", "space_group": "C2/c", "property": "electric field gradients and quadrupole couplings", "method": {"name": "r²SCAN", "program": "dft", "known_error": "In our tests on 74 crystals, 83 quadrupole couplings of various elements lay typically 10% from the measured ones, and within 25% four times in five, though small ones can be far off."}, "notes": ["The gradients are for atoms at rest. Vzz is the tensor's principal value of largest size. A coupling is the size of eQVzz/h, for the isotope's tabulated quadrupole moment Q (Stone, IAEA, INDC(NDS)-0833, 2021). A site's number counts its element's sites in the structure's order.", "The remaining notes are on the crystal's structure and ground state.", "The gap of a halide in r²SCAN is typically 25 to 35% too narrow, by our tests."], "caution": "Some of these results are doubtful; see the notes after them.", "structure": {"cell": {"a": 5.582, "b": 15.822, "c": 8.809, "beta": 106.37}, "sites": [["Ca", "4e", 0, 0.0709, 0.25], ["Zr", "8f", 0.1821, 0.3508, 0.0742], ["F", "4e", 0, 0.3245, 0.25], ["F", "4e", 0, 0.8101, 0.25], ["F", "8f", 0.1206, 0.2167, 0.0673], ["F", "8f", 0.1529, 0.3654, 0.5786], ["F", "8f", 0.1883, 0.0656, 0.0546], ["F", "8f", 0.2389, 0.4551, 0.2064]], "relaxed_in": "r²SCAN", "starting_structure": "a guess, made by putting other elements into another crystal's structure, and relaxing or resizing it with learned potentials"}, "values": {"sites": {"Ca": {"Vzz_1e21_V_per_m2": -2.57, "asymmetry": 0.65, "Vzz_axis": "at 24° to its shortest bond (to F)", "isotope": "43Ca", "quadrupole_coupling_size_MHz": 2.53, "highest_NQR_line_MHz": 0.519}, "Zr": {"Vzz_1e21_V_per_m2": 4.54, "asymmetry": 0.84, "isotope": "91Zr", "quadrupole_coupling_size_MHz": 19.3, "highest_NQR_line_MHz": 5.25}, "F1": {"Vzz_1e21_V_per_m2": 8.63, "asymmetry": 0.33}, "F2": {"Vzz_1e21_V_per_m2": 6.77, "asymmetry": 0.01}, "F3": {"Vzz_1e21_V_per_m2": 4.89, "asymmetry": 0.33}, "F4": {"Vzz_1e21_V_per_m2": 4.63, "asymmetry": 0.47}, "F5": {"Vzz_1e21_V_per_m2": 5.2, "asymmetry": 0.58}, "F6": {"Vzz_1e21_V_per_m2": 5.75, "asymmetry": 0.64}}}, "ground_state": {"method": "r²SCAN", "program": "dft", "energy_above_hull_meV_per_atom": 36, "magnetic_order": "none"}, "notes_on_the_results": {"notes": ["Where the asymmetry is near 1, Vzz's sign and axis say little."]}, "run_times": {"this_property": ["r²SCAN single point with electric field gradients (26 atoms, 120 k-points): 11 s on 16 vCPUs (AMD EPYC)."]}}